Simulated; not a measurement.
{"formula": "CdZn7Se8", "space_group": "F-43m", "property": "point defect", "of": {"defect": "Al on Zn's site", "site": ["Zn", "24g", 0.0007, 0.25, 0.25]}, "method": {"name": "r²SCAN supercell at one k-point, searched from several starting structures in PBEsol, corrected for its size, and set against HSE06's band edges", "program": "VASP 6.6.1, with our DFT code for the band edges and the permittivity, and pydefect 0.10.1 for the correction", "known_error": "Twenty donors' levels were 0.15 eV from measured ones on average, but the seven deeper than 0.1 eV were 0.4 off and the worst 1.4; formation energies were 0.5 eV off for Schottky and Frenkel pairs, nearly all in halides, and a like calculation of neutral oxygen vacancies was 0.8 eV off."}, "notes": ["A DX centre isn't ruled out, since the search has missed that deep state of charge −1 in other such donors. Only the nearest neighbours are listed, so longer bonds may be left out.", "The remaining notes are on the crystal's structure and ground state.", "The gap in r²SCAN is typically 20 to 30% too narrow, by our tests."], "structure": {"cell": {"a": 11.452}, "sites": [["Cd", "4a", 0, 0, 0], ["Zn", "4b", 0.5, 0.5, 0.5], ["Zn", "24g", 0.0007, 0.25, 0.25], ["Se", "16e", 0.3749, 0.3749, 0.3749], ["Se", "16e", 0.8692, 0.8692, 0.8692]], "relaxed_in": "r²SCAN", "starting_structure": "an ordered model of a disordered alloy, made by putting other elements into a structure from the Materials Project or the Crystallography Open Database and relaxing it with the learned potential PET-OMat"}, "values": {"host_band_gap_eV": 2.21, "stable_charges": [1, 0], "further_charges_may_be_stable": true, "transition_levels": [{"charges": "+1/0", "above_valence_band_eV": 2.19, "below_conduction_band_eV": 0.02, "kind": "shallow donor"}], "formation_energy_with_fermi_level_at_valence_band_top_eV": {"+1": -1.4, "0": 0.79}, "formation_energy_with_fermi_level_in_mid_gap_eV": -0.3, "growth_for_these_energies": {"favours_the_defect": "most", "chemical_potentials_from_elements_at_0_K_eV": {"Al": -0.35, "Zn": -0.17}, "in_equilibrium_with": ["the phases into which the crystal would decompose, in its place", "elemental Cd", "solid ZnSe from the Materials Project", "solid CdAl₂Se₄ from the Materials Project"]}}, "ground_state": {"method": "r²SCAN", "program": "our DFT code", "energy_above_hull_meV_per_atom": 12, "magnetic_order": "none"}, "notes_on_the_results": {"notes": ["Charges from +1 to −1 were calculated, in a supercell of 64 atoms whose images lie 11.5 Å apart. There, at one mean-value k-point, away from Γ, VASP relaxed nine defect structures with PBEsol, and then, with r²SCAN, the best at each charge that the defect held. A relaxation stops, often at its first step in the second functional, once it is predicted to gain under 4 meV more in the first or 8 meV in the second, and that gain is counted. One that runs out of steps may have up to 50 meV left. The size correction (after Kumagai and Oba) uses a static permittivity of 9.6. Of two sites it is on the one that is lowest at a charge of +1, by 0.08 eV in PBEsol. Its other charges were started only there, and on another site its levels may differ.", "Aligned by the mean electrostatic potential, HSE06's valence-band top lies 0.32 eV below r²SCAN's, and its conduction-band bottom 0.22 eV above r²SCAN's, whose gap is 1.67 eV with the supercell's settings. Unless it is said below, a deep level stays put while those edges move, so its depth changes by that edge's shift.", "The level (+1/0) is shallow: no deeper state of its electron was found by a search that began in PBEsol, and a hydrogen-like model with a calculated band mass of 0.13 free-electron masses binds it by roughly 0.02 eV.", "At a charge of +1, it has 4 Se at 2.40 to 2.42 Å, where Zn had 4 Se at 2.45 to 2.47 Å.", "These energies put the crystal 12 meV per atom above its competing phases of other formulas, which is within the functional's error, so it is taken as level with them, which narrows the chemical potentials' range or fixes them.", "With the Fermi level less than 1.40 eV above the valence-band top its energy is below zero, so it would form until it had pushed the Fermi level back."]}, "run_times": {"this_property": ["Our DFT code, r²SCAN single point (16 atoms, 3×3×3 k-mesh): 6 s on 4 vCPUs (AMD EPYC).", "Our DFT code, HSE06 single point (16 atoms, 3×3×3 k-mesh): 28 s on 16 vCPUs (AMD EPYC).", "Our DFT code, r²SCAN single point with band energies (16 atoms, 4×4×4 k-mesh, bands at 4 k-points): 8 s on 4 vCPUs (AMD EPYC).", "Our DFT code, r²SCAN DFPT Γ-point phonons, permittivity and Born charges with their ground state (16 atoms, 4×4×4 k-mesh, 4×4×4 k-mesh for the density and further k-points of its own for the field's response): 78 s on 16 vCPUs (AMD EPYC).", "pydefect, finite-size charge corrections, 8 runs: 2 to 3 s each on 4 vCPUs (AMD EPYC), summing to 23 s.", "Its runs, timed or not, include those on the perfect crystal, and any on an element, but not those behind its hull of competing phases."]}}